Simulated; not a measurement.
{"formula": "CrNi3Rh2", "space_group": "C2/m", "property": "orbital make-up of the electronic states", "method": {"name": "r²SCAN, with Löwdin's projections of the states", "program": "our DFT code", "known_error": "In our tests on 61 crystals, our DFT code and VASP agreed within 0.05 eV on a centre and 1 point on a share nine times in ten, but another choice of orbitals often changes a share by 10 to 60% of itself, and typically moves a centre by 0.1 eV, or by 0.3 for an early metal's d and 0.7 for a metal's p."}, "notes": ["Our DFT code projects the states on free atoms' orbitals, made orthogonal by Löwdin's method, and our own script averages over energy, so counts and shares are approximate.", "A shell's centre is the mean energy of the middle 80% of its filled states, over all its element's atoms, and its marks are the means around their 10% and 90% points. Its count includes its share of the bonds, so a formally empty shell has one too.", "Energies are from the Fermi level, and states are counted down to −12 eV, or −17 for Cr 3d. A shell may have gaps between its marks, so its centre is a mean and needn't be a level. Weight in a distant band can pull a mark far out, and the centre too.", "Densities of states are of both spins, and are converged to about 5%, except beside narrow peaks and in dips. Those at the Fermi level are averaged over about 0.1 eV, so beside a steep edge they take in its tail.", "The rest of the states lies in shells that aren't named, such as most elements' outer s, or in no orbital, as between the atoms. Most metals' empty p shells aren't projected on, so their neighbours' counts and shares take in part of that weight.", "The remaining notes are on the crystal's structure and ground state.", "r²SCAN puts the magnetic metals Cr, Fe and Co too low in energy beside many of their compounds, so one that has been made can seem unstable, most of all where that element is among its competing phases.", "r²SCAN can give a metal moments that are too large, or that the real one lacks, and can choose the wrong order."], "caution": "The crystal's structure or ground state is in some doubt; see the notes after the results.", "values": {"filled_shells": {"Cr 3d": {"electrons_per_atom": 5.0, "centre_eV": -2.33, "lower_mark_eV": -4.7, "upper_mark_eV": -0.4}, "Ni 3d": {"electrons_per_atom": 8.8, "centre_eV": -2.19, "lower_mark_eV": -4.1, "upper_mark_eV": -0.6}, "Rh 4d": {"electrons_per_atom": 8.3, "centre_eV": -3.15, "lower_mark_eV": -5.3, "upper_mark_eV": -0.7}}, "states_at_the_fermi_level_per_eV_per_atom": 1.23, "mean_states_per_eV_per_atom_in_ranges_from_the_fermi_level": {"−1.5 to 0 eV": 1.56, "−0.3 to 0 eV": 1.24, "0 to 0.3 eV": 1.19, "0 to 1.5 eV": 0.78}, "shares_at_the_fermi_level_percent": {"Ni 3d": 51, "Rh 4d": 26, "Cr 3d": 15, "the rest": 7}, "states_at_the_fermi_level_per_eV_per_atom_of_its_element": {"Cr 3d": 1.13, "Ni 3d": 1.26, "Rh 4d": 0.96}}, "structure": {"cell": {"a": 9.392, "b": 2.642, "c": 12.193, "beta": 105.41}, "sites": [["Cr", "4i", 0.1424, 0, 0.2655], ["Ni", "4i", 0.1435, 0, 0.7657], ["Ni", "4i", 0.196, 0, 0.5662], ["Ni", "4i", 0.1995, 0, 0.071], ["Rh", "4i", 0.4776, 0, 0.6026], ["Rh", "4i", 0.4759, 0, 0.1]], "relaxed_in": "r²SCAN", "starting_structure": "a calculated one from the Alexandria database"}, "ground_state": {"method": "r²SCAN", "program": "our DFT code", "energy_above_hull_meV_per_atom": 106, "magnetic_order": "ferrimagnetic"}, "notes_on_the_results": {"notes": ["Within 1.5 eV of the Fermi level the density of states, per eV and atom and averaged over about 0.1 eV, is highest (2.06) at the lower end of that range. Within 1.5 eV of the Fermi level it is lowest (0.46) at +1.20 eV.", "The remaining notes are on the crystal's structure and ground state.", "In its magnetic order, a distortion shifts atoms by up to 0.03 Å, which is averaged out in the structure that is given."]}, "run_times": {"this_property": ["Our DFT code, r²SCAN single point with density of states (24 atoms, 168 k-points, 1,092-point k-mesh for the density of states, spin-polarised): 11 min on 16 vCPUs (Intel Xeon)."]}}